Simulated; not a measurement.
{"formula": "Tm2CdS4", "space_group": "Fd-3m", "property": "an insulator's quasiparticle gap, as photoemission measures it", "method": {"name": "a repeat of G₀W₀, starting from the crystal as relaxed in r²SCAN", "program": "Our DFT code for the ground state", "settings": {"start": "r²SCAN"}, "as_run": ["VASP couldn't repeat G₀W₀ from r²SCAN. VASP has no PAW file for GW of Tm."], "the_first_calculation_in_general": "One step of many-body perturbation theory corrects a starting functional's band edges for screened exchange and correlation. Excitons, phonons and spin–orbit coupling, which usually lower absorption edges, are left out. Started from r²SCAN it averaged 0.1 eV above 24 simple solids' measured gaps, and started from HSE06 0.3, scattering by 0.2. From r²SCAN, shallow filled d levels left gaps too narrow, by 1.4 eV in CuCl and 0.5 in ZnO, probably partly because our basis is incomplete. Our DFT code calculates the quasiparticle levels. Our own scripts extrapolate them in plane waves and k-points, interpolate the corrections onto the crystal's denser bands, and for heavy atoms may estimate spin–orbit coupling from its effect in r²SCAN.", "caveats": ["Our PAW files hold the 4f electrons of Tm in the core, as those of a trivalent ion, so its 4f moments and levels are left out unless a method treats that shell by name."]}, "structure": {"origin_choice": 2, "cell": {"a": 11.113}, "sites": [["Tm", "16c", 0, 0, 0], ["Cd", "8b", 0.375, 0.375, 0.375], ["S", "32e", 0.2422, 0.2422, 0.2422]], "relaxed_in": "r²SCAN", "starting_structure": "a calculated one from the Materials Project"}, "values": {}, "notes_on_the_results": {"notes": ["VASP couldn't repeat G₀W₀ from r²SCAN. VASP has no PAW file for GW of Tm."]}}